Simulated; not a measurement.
{"formula": "Cs2RbHgF5", "space_group": "Immm", "property": "band gap", "method": {"name": "HSE06, without phonons or spin–orbit coupling, but for the values that name the coupling", "program": "dft"}, "notes": ["The change that spin–orbit coupling makes to the gap is from HSE06 made self-consistent with it.", "Coordinates of k are in the reciprocal axes of the conventional cell."], "structure": {"cell": {"a": 4.516, "b": 6.502, "c": 14.028}, "sites": [["Cs", "4i", 0, 0, 0.2892], ["Rb", "2b", 0, 0.5, 0.5], ["Hg", "2d", 0.5, 0, 0.5], ["F", "2c", 0.5, 0.5, 0], ["F", "8l", 0, 0.2524, 0.1184]], "relaxed_in": "r²SCAN", "starting_structure": "a calculated one from the Alexandria database"}, "values": {"band_gap_eV": 4.25, "gap_type": "indirect", "valence_top_at": "zone-boundary point k = (0.5, 0.5, 0)", "conduction_bottom_at": "Γ", "least_direct_gap_eV": 4.66, "least_direct_gap_at": "Γ", "band_gap_with_spin_orbit_eV": 4.14, "least_direct_gap_with_spin_orbit_eV": 4.57}, "ground_state": {"method": "r²SCAN", "program": "dft", "energy_above_hull_meV_per_atom": 49, "band_gap_eV": 3.04, "band_gap_with_spin_orbit_eV": 2.93, "magnetic_order": "none"}, "notes_on_the_results": {"on_the_method": {"known_error": "In our tests on ten ionic halides to which it gave 4 to 6 eV, HSE06 was 1.1 to 2.6 eV narrower than the measured band gap."}}, "run_times": {"this_property": ["HSE06 single point with band energies (9 atoms, 32 k-points, bands at 3 k-points): 13 s on 16 vCPUs (Intel Xeon).", "HSE06 single point (9 atoms, 32 k-points): 10 s on 16 vCPUs (Intel Xeon).", "HSE06+SOC single point (9 atoms, 32 k-points): 54 s on 16 vCPUs (Intel Xeon).", "Together these used 21 vCPU-minutes."]}}